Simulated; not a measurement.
{"formula": "C18H20O8P2Pb", "space_group": "C2", "property": "Bader charges", "method": {"name": "r²SCAN+rVV10, with Bader's analysis of the density", "program": "our DFT code", "known_error": "In our tests on over 100 crystals, our DFT code's and VASP's mean charges of an element differed by 0.01 e in the median, and by about 0.3 e at most, in perchlorates, where our DFT code's match a calculation with all the electrons."}, "notes": ["Sites are numbered by element in the order of the structure's list, and are given only where an element's atoms differ by 0.05 e or more.", "A Bader charge is not an oxidation state: in a salt it's usually smaller, and in an alloy it also counts how the atoms share the space.", "Our own script averages the atoms' charges, and gives any maximum of the density on a bond between two like atoms of a non-metal or metalloid to those atoms.", "The values leave out spin–orbit coupling.", "The remaining notes are on the crystal's structure and ground state.", "The gap in r²SCAN+rVV10 is typically 20 to 30% too narrow, by our tests."], "structure": {"cell": {"a": 22.373, "b": 8.445, "c": 5.094, "beta": 99.48}, "sites": [["Pb", "2a", 0, 0.0107, 0], ["H", "4c", 0.0296, 0.6281, 0.3354], ["H", "4c", 0.055, 0.4945, 0.7915], ["H", "4c", 0.0841, 0.1065, 0.5621], ["H", "4c", 0.1053, 0.6154, 0.2972], ["H", "4c", 0.1308, 0.4837, 0.7545], ["H", "4c", 0.1527, 0.3311, 0.1583], ["H", "4c", 0.1788, 0.6815, 0.0515], ["H", "4c", 0.1798, 0.9749, 0.3634], ["H", "4c", 0.2089, 0.4839, 0.5423], ["H", "4c", 0.2094, 0.1824, 0.8635], ["C", "4c", 0.0727, 0.3282, 0.5088], ["C", "4c", 0.0756, 0.6244, 0.4471], ["C", "4c", 0.0848, 0.4864, 0.6414], ["C", "4c", 0.1717, 0.826, 0.6988], ["C", "4c", 0.2034, 0.745, 0.918], ["C", "4c", 0.204, 0.9115, 0.5335], ["C", "4c", 0.2018, 0.3313, 0.1986], ["C", "4c", 0.2331, 0.4153, 0.4134], ["C", "4c", 0.2337, 0.2463, 0.0324], ["P", "4c", 0.0904, 0.8119, 0.6152], ["O", "4c", 0.0468, 0.3102, 0.2803], ["O", "4c", 0.0622, 0.8104, 0.8672], ["O", "4c", 0.0692, 0.9472, 0.4236], ["O", "4c", 0.0931, 0.2089, 0.667]], "relaxed_in": "r²SCAN+rVV10", "starting_structure": "a measured one from the Crystallography Open Database"}, "values": {"mean_charges_e": {"Pb": 1.55, "H": 0.12, "C": 0.01, "P": 3.45, "O": -1.38}, "charges_of_unlike_sites_e": {"H1": 0.07, "H2": 0.09, "H3": 0.65, "H4": 0.05, "H5": 0.04, "H6": 0.07, "H7": 0.05, "H8": 0.07, "H9": 0.05, "H10": 0.08, "C1": 1.67, "C2": -0.67, "C3": -0.01, "C4": -0.7, "C5": -0.05, "C6": -0.04, "C7": -0.05, "C8": -0.04, "C9": -0.03, "O1": -1.25, "O2": -1.51, "O3": -1.52, "O4": -1.24}, "mean_basin_volumes_Å3": {"Pb": 23.6, "H": 5.8, "C": 10.4, "P": 4.1, "O": 17.0}}, "ground_state": {"method": "r²SCAN+rVV10", "program": "our DFT code", "energy_above_hull_meV_per_atom": 160, "magnetic_order": "none"}, "run_times": {"this_property": ["Our DFT code, r²SCAN+rVV10 single point with Bader charges (49 atoms, 96 k-points): 44 s on 16 vCPUs (AMD EPYC)."]}}